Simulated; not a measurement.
{"series": "Ions by the loss of X from GaMeX2, in the gas", "what_changes": "the ligand X", "about": "These values are gathered from the members' own records, and the series may have further members that aren't given here. A pair of members is compared in the methods that have both. The methods disagree on it if two put it in opposite orders, each by more than any stated margin, and it's otherwise too close to tell if one is within that margin. Signs are counted likewise. A percentage is null where the mean size is within the margin. Agreement between methods doesn't show that they're right.", "quantities": [{"quantity": "the threshold at 0 K of dissociative attachment, with the electron on what is lost, in eV", "methods_and_checks": ["A threshold is the least energy that an electron has to bring for the parts at rest, with no barrier or resonance calculated, and a negative one means that the step gives out energy. Single points in PySCF, in a triple-zeta basis with diffuse functions (quadruple zeta for CCSD(T)), on ωB97X-D3(BJ) structures, with a shared spin–orbit shift and, unless the value is vertical, zero-point energy. A member may never have been made. Each ion has the lowest form that any start reached. Other isomers weren't searched for, and may lie lower. Thresholds of attachment aren't checked against measurements."], "members": [{"member": "e⁻ + GaH2Me → GaHMe + H⁻ (X = H)", "ωB97M-V": 2.65, "PBE0-D3(BJ)": 2.7, "r²SCAN-D4": 2.63, "B2GP-PLYP-D3(BJ)": 2.85, "CCSD(T)": 2.73}, {"member": "e⁻ + GaMeF2 → GaMeF + F⁻ (X = F)", "ωB97M-V": 2.12, "PBE0-D3(BJ)": 2.1, "r²SCAN-D4": 2.12, "B2GP-PLYP-D3(BJ)": 2.15, "CCSD(T)": 2.24}, {"member": "e⁻ + GaMeCl2 → GaMeCl + Cl⁻ (X = Cl)", "ωB97M-V": 0.79, "PBE0-D3(BJ)": 0.8, "r²SCAN-D4": 0.77, "B2GP-PLYP-D3(BJ)": 0.85, "CCSD(T)": 0.89}, {"member": "e⁻ + GaMeBr2 → GaMeBr + Br⁻ (X = Br)", "ωB97M-V": 0.46, "PBE0-D3(BJ)": 0.48, "r²SCAN-D4": 0.44, "B2GP-PLYP-D3(BJ)": 0.55, "CCSD(T)": 0.53}, {"member": "e⁻ + GaMeI2 → GaMeI + I⁻ (X = I)", "ωB97M-V": 0.07, "PBE0-D3(BJ)": 0.12, "r²SCAN-D4": 0.04, "B2GP-PLYP-D3(BJ)": 0.21, "CCSD(T)": 0.13}, {"member": "e⁻ + GaMe(NH2)2 → GaMe(NH2) + NH2⁻ (X = NH2, amido)", "ωB97M-V": 3.21, "PBE0-D3(BJ)": 3.2, "r²SCAN-D4": 3.12, "B2GP-PLYP-D3(BJ)": 3.23, "CCSD(T)": 3.22}, {"member": "e⁻ + GaMe(NMe2)2 → GaMe(NMe2) + NMe2⁻ (X = NMe2, dimethylamido)", "ωB97M-V": 2.73, "PBE0-D3(BJ)": 2.64, "r²SCAN-D4": 2.51, "B2GP-PLYP-D3(BJ)": 2.78}, {"member": "e⁻ + GaMe(OH)2 → GaMe(OH) + OH⁻ (X = OH, hydroxo)", "ωB97M-V": 2.74, "PBE0-D3(BJ)": 2.74, "r²SCAN-D4": 2.7, "B2GP-PLYP-D3(BJ)": 2.76, "CCSD(T)": 2.8}, {"member": "e⁻ + GaMe(OMe)2 → GaMe(OMe) + OCH3⁻ (X = OMe, methoxo)", "ωB97M-V": 2.34, "PBE0-D3(BJ)": 2.26, "r²SCAN-D4": 2.21, "B2GP-PLYP-D3(BJ)": 2.4, "CCSD(T)": 2.47}], "agreement": {"margin": 0.05, "all methods": {"on_each_member's_sign": {"agree": 8, "disagree": 0, "too_close_to_tell": 1}, "on_each_pair's_order": {"agree": 33, "disagree": 2, "too_close_to_tell": 1}}, "PBE0-D3(BJ) against ωB97M-V": {"on_each_member's_sign": {"agree": 9, "disagree": 0}, "on_each_pair's_order": {"agree": 33, "disagree": 1, "too_close_to_tell": 2}, "mean_difference": -0.00778, "mean_absolute_difference_as_percent_of_the_mean_size": 1.9, "mean_absolute_difference_in_changes_between_members_as_percent_of_their_mean_size": 4.4}, "r²SCAN-D4 against ωB97M-V": {"on_each_member's_sign": {"agree": 8, "disagree": 0, "too_close_to_tell": 1}, "on_each_pair's_order": {"agree": 34, "disagree": 1, "too_close_to_tell": 1}, "mean_difference": -0.0633, "mean_absolute_difference_as_percent_of_the_mean_size": 3.3, "mean_absolute_difference_in_changes_between_members_as_percent_of_their_mean_size": 5.8}, "B2GP-PLYP-D3(BJ) against ωB97M-V": {"on_each_member's_sign": {"agree": 9, "disagree": 0}, "on_each_pair's_order": {"agree": 33, "disagree": 2, "too_close_to_tell": 1}, "mean_difference": 0.0744, "mean_absolute_difference_as_percent_of_the_mean_size": 3.9, "mean_absolute_difference_in_changes_between_members_as_percent_of_their_mean_size": 5.1}, "CCSD(T) against ωB97M-V": {"on_each_member's_sign": {"agree": 8, "disagree": 0}, "on_each_pair's_order": {"agree": 28, "disagree": 0}, "mean_difference": 0.0788, "mean_absolute_difference_as_percent_of_the_mean_size": 4.4, "mean_absolute_difference_in_changes_between_members_as_percent_of_their_mean_size": 3.2}}}, {"quantity": "the threshold at 0 K of dissociative ionisation, in eV", "methods_and_checks": ["A threshold is the least energy that an electron has to bring for the parts at rest, with no barrier or resonance calculated, and a negative one means that the step gives out energy. Single points in PySCF, in a triple-zeta basis with diffuse functions (quadruple zeta for CCSD(T)), on ωB97X-D3(BJ) structures, with a shared spin–orbit shift and, unless the value is vertical, zero-point energy. A member may never have been made. Each ion has the lowest form that any start reached. Other isomers weren't searched for, and may lie lower. The check that follows covers only the members that are marked as within it. On 16 measured thresholds of dissociative ionisation (of halomethanes, three hydrides and three carbonyls), ωB97M-V is off by a mean of 0.25 eV (2.1%), which passes the limit of 3% that was set beforehand, as do its trends."], "members": [{"member": "e⁻ + GaH2Me → GaHMe⁺ + H + 2 e⁻ (X = H)", "ωB97M-V": 9.8, "PBE0-D3(BJ)": 9.71, "r²SCAN-D4": 9.85, "B2GP-PLYP-D3(BJ)": 9.73, "CCSD(T)": 9.89}, {"member": "e⁻ + GaMeF2 → GaMeF⁺ + F + 2 e⁻ (X = F)", "ωB97M-V": 12.72, "PBE0-D3(BJ)": 12.62, "r²SCAN-D4": 12.81, "B2GP-PLYP-D3(BJ)": 12.75, "CCSD(T)": 12.89}, {"member": "e⁻ + GaMeCl2 → GaMeCl⁺ + Cl + 2 e⁻ (X = Cl)", "ωB97M-V": 11.33, "PBE0-D3(BJ)": 11.32, "r²SCAN-D4": 11.43, "B2GP-PLYP-D3(BJ)": 11.3, "CCSD(T)": 11.4}, {"member": "e⁻ + GaMeBr2 → GaMeBr⁺ + Br + 2 e⁻ (X = Br)", "ωB97M-V": 10.55, "PBE0-D3(BJ)": 10.63, "r²SCAN-D4": 10.74, "B2GP-PLYP-D3(BJ)": 10.6, "CCSD(T)": 10.67}, {"member": "e⁻ + GaMeI2 → GaMeI⁺ + I + 2 e⁻ (X = I)", "ωB97M-V": 9.7, "PBE0-D3(BJ)": 9.8, "r²SCAN-D4": 9.85, "B2GP-PLYP-D3(BJ)": 9.76, "CCSD(T)": 9.76}, {"member": "e⁻ + GaMe(NH2)2 → GaMe(NH2)⁺ + NH2 + 2 e⁻ (X = NH2, amido)", "ωB97M-V": 10.11, "PBE0-D3(BJ)": 10.01, "r²SCAN-D4": 10.02, "B2GP-PLYP-D3(BJ)": 10.11, "CCSD(T)": 10.26}, {"member": "e⁻ + GaMe(NMe2)2 → GaMe(NMe2)⁺ + NMe2 + 2 e⁻ (X = NMe2, dimethylamido)", "ωB97M-V": 9.27, "PBE0-D3(BJ)": 9.14, "r²SCAN-D4": 9.11, "B2GP-PLYP-D3(BJ)": 9.29}, {"member": "e⁻ + GaMe(OH)2 → GaMe(OH)⁺ + OH + 2 e⁻ (X = OH, hydroxo)", "ωB97M-V": 11.14, "PBE0-D3(BJ)": 11.04, "r²SCAN-D4": 11.15, "B2GP-PLYP-D3(BJ)": 11.17, "CCSD(T)": 11.32}, {"member": "e⁻ + GaMe(OMe)2 → GaMe(OMe)⁺ + OCH3 + 2 e⁻ (X = OMe, methoxo)", "ωB97M-V": 10.36, "PBE0-D3(BJ)": 10.23, "r²SCAN-D4": 10.29, "B2GP-PLYP-D3(BJ)": 10.42, "CCSD(T)": 10.6}], "agreement": {"margin": 0.05, "all methods": {"on_each_member's_sign": {"agree": 9, "disagree": 0}, "on_each_pair's_order": {"agree": 35, "disagree": 1}}, "PBE0-D3(BJ) against ωB97M-V": {"on_each_member's_sign": {"agree": 9, "disagree": 0}, "on_each_pair's_order": {"agree": 35, "disagree": 1}, "mean_difference": -0.0533, "mean_absolute_difference_as_percent_of_the_mean_size": 0.9, "mean_absolute_difference_in_changes_between_members_as_percent_of_their_mean_size": 8.0}, "r²SCAN-D4 against ωB97M-V": {"on_each_member's_sign": {"agree": 9, "disagree": 0}, "on_each_pair's_order": {"agree": 35, "disagree": 0, "too_close_to_tell": 1}, "mean_difference": 0.03, "mean_absolute_difference_as_percent_of_the_mean_size": 1.0, "mean_absolute_difference_in_changes_between_members_as_percent_of_their_mean_size": 11.6}, "B2GP-PLYP-D3(BJ) against ωB97M-V": {"on_each_member's_sign": {"agree": 9, "disagree": 0}, "on_each_pair's_order": {"agree": 35, "disagree": 0, "too_close_to_tell": 1}, "mean_difference": 0.0167, "mean_absolute_difference_as_percent_of_the_mean_size": 0.4, "mean_absolute_difference_in_changes_between_members_as_percent_of_their_mean_size": 4.1}, "CCSD(T) against ωB97M-V": {"on_each_member's_sign": {"agree": 8, "disagree": 0}, "on_each_pair's_order": {"agree": 28, "disagree": 0}, "mean_difference": 0.135, "mean_absolute_difference_as_percent_of_the_mean_size": 1.3, "mean_absolute_difference_in_changes_between_members_as_percent_of_their_mean_size": 6.5}}}, {"quantity": "the threshold at 0 K of dissociative attachment, with the electron on what remains, in eV", "methods_and_checks": ["A threshold is the least energy that an electron has to bring for the parts at rest, with no barrier or resonance calculated, and a negative one means that the step gives out energy. Single points in PySCF, in a triple-zeta basis with diffuse functions (quadruple zeta for CCSD(T)), on ωB97X-D3(BJ) structures, with a shared spin–orbit shift and, unless the value is vertical, zero-point energy. A member may never have been made. Each ion has the lowest form that any start reached. Other isomers weren't searched for, and may lie lower. Thresholds of attachment aren't checked against measurements."], "members": [{"member": "e⁻ + GaH2Me → GaHMe⁻ + H (X = H)", "ωB97M-V": 2.38, "PBE0-D3(BJ)": 2.33, "r²SCAN-D4": 2.37, "B2GP-PLYP-D3(BJ)": 2.4, "CCSD(T)": 2.38}, {"member": "e⁻ + GaMeF2 → GaMeF⁻ + F (X = F)", "ωB97M-V": 3.8, "PBE0-D3(BJ)": 3.78, "r²SCAN-D4": 3.9, "B2GP-PLYP-D3(BJ)": 3.91, "CCSD(T)": 3.91}, {"member": "e⁻ + GaMeCl2 → GaMeCl⁻ + Cl (X = Cl)", "ωB97M-V": 2.47, "PBE0-D3(BJ)": 2.55, "r²SCAN-D4": 2.59, "B2GP-PLYP-D3(BJ)": 2.53, "CCSD(T)": 2.48}, {"member": "e⁻ + GaMeBr2 → GaMeBr⁻ + Br (X = Br)", "ωB97M-V": 1.69, "PBE0-D3(BJ)": 1.88, "r²SCAN-D4": 1.93, "B2GP-PLYP-D3(BJ)": 1.86, "CCSD(T)": 1.76}, {"member": "e⁻ + GaMeI2 → GaMeI⁻ + I (X = I)", "ωB97M-V": 0.86, "PBE0-D3(BJ)": 1.1, "r²SCAN-D4": 1.1, "B2GP-PLYP-D3(BJ)": 1.09, "CCSD(T)": 0.93}, {"member": "e⁻ + GaMe(NH2)2 → GaMe(NH2)⁻ + NH2 (X = NH2, amido)", "ωB97M-V": 2.7, "PBE0-D3(BJ)": 2.68, "r²SCAN-D4": 2.57, "B2GP-PLYP-D3(BJ)": 2.76, "CCSD(T)": 2.73}, {"member": "e⁻ + GaMe(NMe2)2 → GaMe(NMe2)⁻ + NMe2 (X = NMe2, dimethylamido)", "ωB97M-V": 1.91, "PBE0-D3(BJ)": 1.86, "r²SCAN-D4": 1.73, "B2GP-PLYP-D3(BJ)": 2.05}, {"member": "e⁻ + GaMe(OH)2 → GaMe(OH)⁻ + OH (X = OH, hydroxo)", "ωB97M-V": 3.09, "PBE0-D3(BJ)": 3.07, "r²SCAN-D4": 3.08, "B2GP-PLYP-D3(BJ)": 3.19, "CCSD(T)": 3.18}, {"member": "e⁻ + GaMe(OMe)2 → GaMe(OMe)⁻ + OCH3 (X = OMe, methoxo)", "ωB97M-V": 2.33, "PBE0-D3(BJ)": 2.28, "r²SCAN-D4": 2.26, "B2GP-PLYP-D3(BJ)": 2.52, "CCSD(T)": 2.52}], "agreement": {"margin": 0.05, "all methods": {"on_each_member's_sign": {"agree": 9, "disagree": 0}, "on_each_pair's_order": {"agree": 32, "disagree": 2, "too_close_to_tell": 2}}, "PBE0-D3(BJ) against ωB97M-V": {"on_each_member's_sign": {"agree": 9, "disagree": 0}, "on_each_pair's_order": {"agree": 34, "disagree": 0, "too_close_to_tell": 2}, "mean_difference": 0.0333, "mean_absolute_difference_as_percent_of_the_mean_size": 3.4, "mean_absolute_difference_in_changes_between_members_as_percent_of_their_mean_size": 12.1}, "r²SCAN-D4 against ωB97M-V": {"on_each_member's_sign": {"agree": 9, "disagree": 0}, "on_each_pair's_order": {"agree": 33, "disagree": 1, "too_close_to_tell": 2}, "mean_difference": 0.0333, "mean_absolute_difference_as_percent_of_the_mean_size": 5.2, "mean_absolute_difference_in_changes_between_members_as_percent_of_their_mean_size": 18.6}, "B2GP-PLYP-D3(BJ) against ωB97M-V": {"on_each_member's_sign": {"agree": 9, "disagree": 0}, "on_each_pair's_order": {"agree": 34, "disagree": 0, "too_close_to_tell": 2}, "mean_difference": 0.12, "mean_absolute_difference_as_percent_of_the_mean_size": 5.1, "mean_absolute_difference_in_changes_between_members_as_percent_of_their_mean_size": 8.4}, "CCSD(T) against ωB97M-V": {"on_each_member's_sign": {"agree": 8, "disagree": 0}, "on_each_pair's_order": {"agree": 26, "disagree": 0, "too_close_to_tell": 2}, "mean_difference": 0.0713, "mean_absolute_difference_as_percent_of_the_mean_size": 3.0, "mean_absolute_difference_in_changes_between_members_as_percent_of_their_mean_size": 7.0}}}]}